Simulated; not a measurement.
{"formula": "TlGaTe2", "space_group": "I4/mcm", "property": "sound speeds, the Debye temperature, and rough estimates of the thermal conductivity", "method": {"name": "Christoffel's equation for sound, starting from the crystal as relaxed in rVV10", "program": "VASP 6.6.1", "run_in": "rVV10", "by_quantity": ["Debye temperature, longitudinal speed of sound, transverse speed of sound: rVV10, from the elastic constants"], "in_general": "The elastic constants, from strained cells in the ground state's own method, give the speeds and the Debye temperature. Cahill's model gives the conductivity of a glass, and Slack's formula a rough one for the crystal, with no scattering calculated and the anharmonicity guessed from Poisson's ratio. In our test on 51 measured crystals, with r²SCAN's elastic constants, Slack's was typically off by a factor of 2.6, either way. The ground state's own program gives the stresses. Our own scripts fit the elastic constants to them, and apply the published formulas."}, "values": {"longitudinal_sound_speed_of_a_polycrystal_in_km/s": 2.59, "shear_sound_speed_of_a_polycrystal_in_km/s": 1.42, "Debye_mean_of_the_sound_speeds_in_km/s": 1.57, "highest_sound_speed_in_any_direction_in_km/s": 3.02, "lowest_sound_speed_in_any_direction_in_km/s": 1.18, "acoustic_impedance_of_a_polycrystal_in_MRayl": 17.6, "Debye_temperature_from_the_elastic_constants_in_K": 147, "least_lattice_thermal_conductivity_at_300_K_by_Cahill's_model_in_W/(m_K)": 0.29, "lattice_thermal_conductivity_at_300_K_by_Slack's_formula_in_W/(m_K)": 1.2}, "structure": {"cell": {"a": 8.606, "c": 6.977}, "sites": [["Tl", "4a", 0, 0, 0.25], ["Ga", "4b", 0, 0.5, 0.25], ["Te", "8h", 0.171, 0.671, 0]], "relaxed_in": "rVV10", "starting_structure": "a measured one from the Crystallography Open Database"}, "notes_on_the_results": {"notes": ["Sound, from the elastic constants by VASP's rVV10: in a polycrystal 2.59 km/s lengthwise and 1.42 in shear, from a bulk modulus of 27.2 GPa, a shear modulus of 13.7 GPa and a density of 6.80 g/cm³. Its acoustic impedance is 17.6 MRayl.", "The three waves' speeds in km/s are 2.40, 1.47 and 1.36 along a; 3.02, 1.47 and 1.47 along c. Over all directions they range from 1.18 to 3.02.", "Debye temperature: 147 K, from a mean speed of 1.57 km/s, which is over the single crystal's directions and weights the slowest waves most.", "Cahill's model gives 0.29 W/(m K) at 300 K for the conductivity that its lattice would have as a glass, which is roughly the least that it could have.", "Slack's formula gives 1.2 W/(m K) at 300 K, for 8 atoms in the primitive cell and a Grüneisen parameter of 1.68, which is only guessed from Poisson's ratio, 0.28. No scattering of phonons was calculated."]}, "run_times": {"this_calculation": ["The learned potential PET-OMat, finite-difference Hessian to precondition DFT's relaxation, 4 runs (8 atoms): 11 to 12 s each on 4 vCPUs (AMD EPYC), summing to 45 s.", "VASP, rVV10 relaxation in a fixed cell for the elastic constants, 4 runs (8 atoms, 10×10×10 k-mesh): from 7.0 min (3 steps) to 22 min (4 steps) on 16 vCPUs (AMD EPYC), summing to 54 min.", "Together these used 14 vCPU-hours."]}}